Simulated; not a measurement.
{"formula": "PuGe3", "space_group": "Pm-3m", "property": "Bader charges", "method": {"name": "r²SCAN, with Bader's analysis of the density", "program": "our DFT code", "known_error": "In our tests on over 100 crystals, our DFT code's and VASP's mean charges of an element differed by 0.01 e in the median, and by about 0.3 e at most, in perchlorates, where our DFT code's match a calculation with all the electrons."}, "notes": ["A Bader charge is not an oxidation state: in a salt it's usually smaller, and in an alloy it also counts how the atoms share the space.", "Our own script averages the atoms' charges, and gives any maximum of the density on a bond between two like atoms of a non-metal or metalloid to those atoms.", "Electrons between the atoms, as in an electride, count as an atom's unless the density has a maximum there.", "The values leave out spin–orbit coupling.", "The remaining notes are on the crystal's structure and ground state.", "A partly filled 5f shell has several states in r²SCAN, and a calculation can end in one that is up to 0.1 eV per atom above the lowest, with another gap and another ranking of the magnetic orders. In our tests, r²SCAN's volumes for metals with moments on plutonium ran from 6% too small to 10% too large.", "The ground state's moments on plutonium are the spins alone, without the orbital moments that spin–orbit coupling brings. The real moments on plutonium, and their order, may be quite different, and in many such metals they vanish.", "DFT can miss strong correlation in the 5f bands of plutonium, so the real states at the Fermi level may be quite different.", "r²SCAN can give a metal moments that are too large, or that the real one lacks, and can choose the wrong order."], "caution": "The crystal's structure or ground state is in some doubt; see the notes after the results.", "structure": {"cell": {"a": 4.257}, "sites": [["Pu", "1a", 0, 0, 0], ["Ge", "3c", 0, 0.5, 0.5]], "relaxed_in": "r²SCAN", "starting_structure": "a calculated one from the Materials Project"}, "values": {"mean_charges_e": {"Pu": 1.18, "Ge": -0.39}, "mean_basin_volumes_Å3": {"Pu": 19.3, "Ge": 19.3}}, "ground_state": {"method": "r²SCAN", "program": "our DFT code", "energy_above_hull_meV_per_atom": 16, "magnetic_order": "antiferromagnetic"}, "notes_on_the_results": {"notes": ["The remaining notes are on the crystal's structure and ground state.", "Learned potentials relaxed some other structures of this formula and put them higher, and DFT didn't calculate them, so one may still be lower.", "In its magnetic order, a distortion strains the crystal by up to 1.4%, which is averaged out in the structure that is given."]}, "run_times": {"this_property": ["Our DFT code, r²SCAN single point with Bader charges (8 atoms, 1,728 k-points, spin-polarised): 48 s on 16 vCPUs (AMD EPYC)."]}}